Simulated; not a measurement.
{"formula": "Ba8Al10O5(BO3)12", "space_group": "P-1", "property": "point defect", "of": {"defect": "F on O's site", "site": ["O", "2i", 0.0593, 0.2857, 0.8665]}, "method": {"name": "r²SCAN supercell at one k-point, searched from several starting structures in PBEsol, corrected for its size, and set against HSE06's band edges", "program": "VASP 6.6.1, with our DFT code for the band edges and the permittivity, and pydefect 0.10.1 for the correction"}, "notes": ["Charges from +1 to −1 were calculated, in a supercell of 71 atoms whose images lie 9.3 Å apart. There, at one mean-value k-point, away from Γ, VASP relaxed 14 defect structures with PBEsol, and then, with r²SCAN, the best at each charge that the defect held. A relaxation stops, often at its first step in the second functional, once it is predicted to gain under 4 meV more in the first or 8 meV in the second, and that gain is counted. One that runs out of steps may have up to 50 meV left. The size correction (after Kumagai and Oba) uses a static permittivity of 7.8 to 8.7 by axis. Of three sites it is on the one that is lowest at a charge of +1, by 0.72 and 1.18 eV in PBEsol. Its other charges were started only there, and on another site its levels may differ. Of the 21 sites that O has, only three were calculated.", "The remaining notes are on the crystal's structure and ground state.", "The gap in r²SCAN is typically 20 to 30% too narrow, by our tests."], "structure": {"cell": {"a": 9.255, "b": 9.823, "c": 11.109, "alpha": 76.17, "beta": 73.37, "gamma": 78.04}, "sites": [["Ba", "2i", 0.2764, 0.448, 0.8558], ["Ba", "2i", 0.2891, 0.5565, 0.443], ["Ba", "2i", 0.2897, 0.072, 0.4465], ["Ba", "2i", 0.3041, 0.9251, 0.8476], ["Al", "2i", 0.0481, 0.1605, 0.0073], ["Al", "2i", 0.0797, 0.292, 0.7068], ["Al", "2i", 0.0839, 0.7888, 0.7035], ["Al", "2i", 0.3696, 0.863, 0.2045], ["Al", "2i", 0.3973, 0.3659, 0.1866], ["B", "2i", 0.0605, 0.9243, 0.3369], ["B", "2i", 0.0685, 0.426, 0.3344], ["B", "2i", 0.3195, 0.151, 0.0915], ["B", "2i", 0.3823, 0.6585, 0.0601], ["B", "2i", 0.401, 0.2154, 0.6562], ["B", "2i", 0.4035, 0.7153, 0.645], ["O", "1a", 0, 0, 0], ["O", "2i", 0.0344, 0.562, 0.3595], ["O", "2i", 0.0372, 0.0622, 0.3529], ["O", "2i", 0.053, 0.6355, 0.6663], ["O", "2i", 0.0594, 0.1353, 0.6659], ["O", "2i", 0.0593, 0.2857, 0.8665], ["O", "2i", 0.0746, 0.7686, 0.8643], ["O", "2i", 0.2041, 0.8472, 0.3304], ["O", "2i", 0.214, 0.3568, 0.3209], ["O", "2i", 0.2408, 0.1173, 0.0185], ["O", "2i", 0.2741, 0.3138, 0.6346], ["O", "2i", 0.2756, 0.8153, 0.6274], ["O", "2i", 0.3243, 0.2898, 0.0887], ["O", "2i", 0.3624, 0.7981, 0.0747], ["O", "2i", 0.3814, 0.554, 0.1672], ["O", "2i", 0.3953, 0.0429, 0.1674], ["O", "2i", 0.4039, 0.6351, 0.939], ["O", "2i", 0.4217, 0.5838, 0.6215], ["O", "2i", 0.4371, 0.0916, 0.6162], ["O", "2i", 0.4831, 0.2482, 0.7308], ["O", "2i", 0.4957, 0.2475, 0.3013]], "relaxed_in": "r²SCAN", "starting_structure": "a calculated one from the Materials Project"}, "values": {"host_band_gap_eV": 6.25, "stable_charges": [1, -1], "transition_levels": [{"charges": "+1/-1", "above_valence_band_eV": 4.69, "below_conduction_band_eV": 1.56}], "formation_energy_with_fermi_level_at_valence_band_top_eV": {"+1": -2.63, "0": 2.73, "-1": 6.75}, "formation_energy_with_fermi_level_in_mid_gap_eV": 0.49, "growth_for_these_energies": {"favours_the_defect": "most", "chemical_potentials_from_elements_at_0_K_eV": {"F": -5.11, "O": -4.41}, "in_equilibrium_with": ["solid BaB₆ from the Materials Project", "solid BaF₂ from the Materials Project", "solid Ba₇Al₆₄O₁₀₃ from the Materials Project", "solid Ba₃B₆O₁₁F₂ from the Materials Project"]}}, "ground_state": {"method": "r²SCAN", "program": "our DFT code", "energy_above_hull_meV_per_atom": 0, "magnetic_order": "none"}, "notes_on_the_results": {"notes": ["Aligned by the mean electrostatic potential, HSE06's valence-band top lies 0.87 eV below r²SCAN's, and its conduction-band bottom 0.28 eV above r²SCAN's, whose gap is 5.10 eV with the supercell's settings. Unless it is said below, a deep level stays put while those edges move, so its depth changes by that edge's shift.", "The level (+1/−1) takes more than one electron at once (negative U), and there the charge 0 lies 0.68 eV higher.", "At a charge of +1, it has 2 Al at 1.78 to 1.81 Å, where O had 2 Al at 1.73 Å, and lies 0.3 Å off the site. At a charge of −1, it has 2 Ba at 2.49 Å and 2 O at 2.94 to 2.98 Å, where O had 2 Al at 1.73 Å and 1 O at 2.86 Å (of which 2 Al are now 3.11 to 3.39 Å away), and lies 2.4 Å off the site.", "F₂ and O₂ are taken as no richer than at 1000 K and 1 bar, and all else is at 0 K. With the Fermi level less than 2.63 eV above the valence-band top its energy is below zero, so it would form until it had pushed the Fermi level back.", "At a charge of −1 it has moved so far that it is really an interstitial beside a vacancy. Only the nearest neighbours are listed, so longer bonds may be left out. HSE06 often makes so wide a gap too narrow, by a few tenths of an eV or, in the widest, by over 2 eV, so levels may lie further from one edge or both than is given, and one just inside the true gap may be missed. The edges' error also passes into the formation energies of charged states, and of those with a shallow or localised carrier."], "on_the_method": {"known_error": "Twenty donors' levels were 0.15 eV from measured ones on average, but the seven deeper than 0.1 eV were 0.4 off and the worst 1.4; formation energies were 0.5 eV off for Schottky and Frenkel pairs, nearly all in halides, and a like calculation of neutral oxygen vacancies was 0.8 eV off."}}, "run_times": {"this_property": ["Our DFT code, r²SCAN single point (71 atoms, 12 k-points): 17 s on 16 vCPUs (AMD EPYC).", "Our DFT code, HSE06 single point with band energies (71 atoms, 6 k-points, bands at 3 k-points): 6.1 min on 32 vCPUs (AMD EPYC).", "Our DFT code, r²SCAN single point with band energies (71 atoms, 36 k-points, bands at 4 k-points): 32 s on 16 vCPUs (AMD EPYC).", "Our DFT code, r²SCAN DFPT Γ-point phonons, permittivity and Born charges with their ground state (71 atoms, 12 k-points, further k-points of its own for the field's response): 5.9 min on 16 vCPUs (AMD EPYC).", "pydefect, finite-size charge corrections, 13 runs: 2 s each on 4 vCPUs (AMD EPYC), summing to 26 s.", "Its runs, timed or not, include those on the perfect crystal, and any on an element, but not those behind its hull of competing phases."]}}